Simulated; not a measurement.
{"formula": "Ni2TiO4", "space_group": "Fd-3m", "property": "shifts of the vibrations at Γ with pressure", "method": {"name": "harmonic modes at Γ, from force constants by displacements in r²SCAN+U, in cells with 2% less and more volume, with the shape and atoms relaxed, in the same magnetic order", "program": "The DFT code, with our own scripts for the modes and their slopes", "known_error": "We haven't tested a magnet's slopes against measurement, but in 14 insulators without moments, half of 62 measured slopes, all under 10 cm⁻¹ per GPa, were met within 0.4."}, "notes": ["A Grüneisen parameter is −d ln ν/d ln V, and a slope is that times the frequency over the bulk modulus, both at zero pressure and 0 K.", "In our tests, two codes' Grüneisen parameters differed by up to 0.15 for lines above 170 cm⁻¹, and mostly by up to 0.4 for those from 90 to 150, and none under 90 was compared. For a line near 90 cm⁻¹ that pressure softens fast, they were −5.9 and −4.4.", "Polar modes are taken at their transverse frequencies.", "The remaining notes are on the crystal's structure and ground state.", "In our tests on oxides of divalent Mn or Ni, the gap in r²SCAN with a U was mostly too narrow, by up to 1.8 eV.", "r²SCAN+U can choose the wrong magnetic order, or give one to a crystal that really has none."], "values": {"highest_mode_slope_cm-1_per_GPa": 4.3, "highest_mode_gruneisen_parameter": 1.09, "least_gruneisen_parameter_of_modes_from_50_cm-1": -0.1, "modes": [{"frequency_cm-1": 163, "symmetry": "T2u", "allowed_in": "neither Raman nor infrared", "gruneisen_parameter": 0.6, "slope_cm-1_per_GPa": 0.5, "kinetic_energy_and_motion": "Ni 89%"}, {"frequency_cm-1": 197, "symmetry": "T1u", "allowed_in": "infrared", "gruneisen_parameter": -0.1, "slope_cm-1_per_GPa": -0.1, "kinetic_energy_and_motion": "Ni 61%, Ti 22%, O 17%"}, {"frequency_cm-1": 217, "symmetry": "T2g", "allowed_in": "Raman", "gruneisen_parameter": 1.47, "slope_cm-1_per_GPa": 1.6, "kinetic_energy_and_motion": "Ti 60%, O 40%; shifts TiO₄ groups"}, {"frequency_cm-1": 230, "symmetry": "Eu", "allowed_in": "neither Raman nor infrared", "gruneisen_parameter": 1.57, "slope_cm-1_per_GPa": 1.8, "kinetic_energy_and_motion": "Ni 99%"}, {"frequency_cm-1": 293, "symmetry": "T1g", "allowed_in": "neither Raman nor infrared", "gruneisen_parameter": 1.61, "slope_cm-1_per_GPa": 2.4, "kinetic_energy_and_motion": "O 100%; turns TiO₄ groups"}, {"frequency_cm-1": 319, "symmetry": "T1u", "allowed_in": "infrared", "gruneisen_parameter": 1.84, "slope_cm-1_per_GPa": 3.0, "kinetic_energy_and_motion": "Ni 64%, Ti 21%, O 16%"}, {"frequency_cm-1": 324, "symmetry": "Eg", "allowed_in": "Raman", "gruneisen_parameter": 1.46, "slope_cm-1_per_GPa": 2.4, "kinetic_energy_and_motion": "O 100%; bends TiO₄ groups"}, {"frequency_cm-1": 325, "symmetry": "A2u", "allowed_in": "neither Raman nor infrared", "gruneisen_parameter": 1.34, "slope_cm-1_per_GPa": 2.2, "kinetic_energy_and_motion": "Ni 100%"}, {"frequency_cm-1": 369, "symmetry": "T1u", "allowed_in": "infrared", "gruneisen_parameter": 1.84, "slope_cm-1_per_GPa": 3.5, "kinetic_energy_and_motion": "O 73%, Ni 24%; bends TiO₄ groups"}, {"frequency_cm-1": 377, "symmetry": "T2u", "allowed_in": "neither Raman nor infrared", "gruneisen_parameter": 1.79, "slope_cm-1_per_GPa": 3.4, "kinetic_energy_and_motion": "O 89%; turns TiO₄ groups"}, {"frequency_cm-1": 460, "symmetry": "Eu", "allowed_in": "neither Raman nor infrared", "gruneisen_parameter": 1.24, "slope_cm-1_per_GPa": 2.9, "kinetic_energy_and_motion": "O 99%; bends TiO₄ groups"}, {"frequency_cm-1": 489, "symmetry": "T2g", "allowed_in": "Raman", "gruneisen_parameter": 0.84, "slope_cm-1_per_GPa": 2.1, "kinetic_energy_and_motion": "O 94%; bends TiO₄ groups"}, {"frequency_cm-1": 615, "symmetry": "T1u", "allowed_in": "infrared", "gruneisen_parameter": 1.71, "slope_cm-1_per_GPa": 5.3, "kinetic_energy_and_motion": "O 66%, Ti 34%; stretches Ti–O antisymmetrically"}, {"frequency_cm-1": 633, "symmetry": "T2g", "allowed_in": "Raman", "gruneisen_parameter": 1.73, "slope_cm-1_per_GPa": 5.6, "kinetic_energy_and_motion": "O 67%, Ti 33%; stretches Ti–O antisymmetrically"}, {"frequency_cm-1": 734, "symmetry": "A2u", "allowed_in": "neither Raman nor infrared", "gruneisen_parameter": 1.2, "slope_cm-1_per_GPa": 4.5, "kinetic_energy_and_motion": "O 100%; stretches Ti–O symmetrically"}, {"frequency_cm-1": 766, "symmetry": "A1g", "allowed_in": "Raman", "gruneisen_parameter": 1.09, "slope_cm-1_per_GPa": 4.3, "kinetic_energy_and_motion": "O 100%; stretches Ti–O symmetrically"}], "bulk_modulus_GPa": 196}, "structure": {"origin_choice": 2, "cell": {"a": 8.352}, "sites": [["Ni", "16c", 0, 0, 0], ["Ti", "8b", 0.375, 0.375, 0.375], ["O", "32e", 0.2477, 0.2477, 0.2477]], "relaxed_in": "r²SCAN+U (U = 2.4 eV on Ni and 1.4 eV on Ti)", "starting_structure": "a calculated one from the Alexandria database"}, "ground_state": {"method": "r²SCAN+U", "program": "dft", "energy_above_hull_meV_per_atom": 3, "magnetic_order": "ferromagnetic"}, "notes_on_the_results": {"notes": ["A separate calculation of its harmonic spectrum, by frozen waves, found no imaginary mode at its own wavevectors.", "The remaining notes are on the crystal's structure and ground state.", "The gap depends on the magnetic order: on the k-points of the final runs in r²SCAN+U, an order with opposed spins at +0.7 meV per Ni has a gap about 0.3 eV wider than the given order's."]}, "run_times": {"this_property": ["r²SCAN+U relaxation in a fixed cell, 3 runs (14 atoms, 7×7×7 k-mesh, spin-polarised): from 8 s (2 steps) to 12 s (3 steps) on 16 vCPUs (AMD EPYC), summing to 31 s.", "r²SCAN+U finite-difference Γ-point phonons with their ground state, 3 runs (14 atoms, 4×4×4 k-mesh, spin-polarised): 35 to 39 s each on 16 vCPUs, summing to 1.8 min.", "Together these used 38 vCPU-minutes."]}}